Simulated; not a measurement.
{"formula": "ScNi4Zn", "space_group": "F-43m", "property": "relaxed structure and formation energy", "method": {"name": "r²SCAN", "program": "dft", "known_error": "On alloys and other crystals with few anions or none in our tests, it missed measured formation enthalpies by 0.05 eV per atom and volumes by 1.5% on average. Its competing phases and elements may have used any of our builds. Put on one zero, their energies agreed within 0.13 meV per atom in nine of ten, but about one magnetic run in fifty ended in another state."}, "notes": ["A learned potential took the relaxation's first steps, and DFT finished it. No distortion of lower symmetry was looked for, except any that an order of spins or orbitals brings, so the crystal may be unstable against one.", "The hull is built from a list of measured and predicted phases of these elements, in the same method. Most of those were relaxed by a learned potential and then loosely by DFT, which in a few left the potential's cell as it was.", "In our tests the cohesive energies of 22 transition metals missed by 0.4 eV per atom on average, and a compound carries its elements' errors in proportion.", "The states at the Fermi level are averaged over about 0.1 eV.", "The formation energy is relative to hcp Sc (ferromagnetic in r²SCAN, unlike the real metal; the moments lower that metal by about 40 meV per Sc atom), ferromagnetic fcc Ni and hcp Zn.", "Our list of phases has no other structure of this formula, so none was compared."], "values": {"formation_energy_eV_per_atom": -0.384, "energy_above_hull_meV_per_atom": 0, "cohesive_energy_eV_per_atom": 4.4, "band_gap_eV": 0.0, "states_at_fermi_level_per_eV_per_atom": 0.59, "unenhanced_sommerfeld_coefficient_mJ_per_K2_per_mol_of_atoms": 1.4, "density_g_per_cm3": 7.66, "volume_Å3_per_atom": 12.47, "magnetic_order": "none", "dimensions_of_bonding": 3, "is_polar": false, "nearest_neighbours_Å": {"Ni–Ni": 2.35, "Ni–Zn": 2.77, "Sc–Ni": 2.78}, "neighbours": {"Sc": "12 Ni at 2.78 Å and 4 Zn at 2.90 Å", "Ni": "6 Ni (3 at 2.35 and 3 at 2.38 Å), 3 Zn at 2.77 Å and 3 Sc at 2.78 Å [icosahedron]", "Zn": "12 Ni at 2.77 Å and 4 Sc at 2.90 Å"}, "lowest_mixture_of_other_formulas": [{"formula": "Sc3Ni8Zn", "space_group": "R3m", "share_of_atoms": 0.4, "formation_energy_eV_per_atom": -0.437, "structure_is_from": "Alexandria"}, {"formula": "ScNi4", "space_group": "C2/m", "share_of_atoms": 0.333, "formation_energy_eV_per_atom": -0.329, "structure_is_by_analogy": true}, {"formula": "NiZn", "space_group": "P4/mmm", "share_of_atoms": 0.267, "formation_energy_eV_per_atom": -0.254, "structure_is_from": "the Materials Project"}], "energy_above_that_mixture_meV_per_atom": -31}, "structure": {"cell": {"a": 6.689}, "sites": [["Sc", "4a", 0, 0, 0], ["Ni", "16e", 0.6241, 0.6241, 0.6241], ["Zn", "4c", 0.25, 0.25, 0.25]], "relaxed_in": "r²SCAN", "before_relaxation": {"source": "a calculated one, made by putting other elements into a structure from the Materials Project or the Crystallography Open Database and relaxing it with the learned potential PET-OMat", "space_group": "F-43m", "cell": {"a": 6.749}, "sites": [["Sc", "4a", 0, 0, 0], ["Ni", "16e", 0.6243, 0.6243, 0.6243], ["Zn", "4c", 0.25, 0.25, 0.25]]}}, "notes_on_the_results": {"notes": ["The relaxed crystal is itself among the listed phases, one built by analogy with a form of ScNi₄Cd.", "Weak moments appear on a coarse mesh of k-points, but not on the finest."]}, "run_times": {"relaxation_and_ground_state": ["The learned potential PET-OMat, first guess at the structure, which DFT may not use (6 atoms): 9 s on 4 vCPUs (AMD EPYC).", "r²SCAN single point, 14 runs: from 5 s (6 atoms, 432 k-points, light settings) to 37 s (12 atoms, 256 k-points, spin-polarised, light settings) on 4 vCPUs (AMD EPYC), summing to 3.8 min.", "r²SCAN relaxation (6 atoms, 8×8×8 k-mesh, spin-polarised, 5 steps): 15 s on 4 vCPUs (AMD EPYC).", "r²SCAN single point with band energies (6 atoms, 9×9×9 k-mesh, bands at 108 k-points): 11 s on 4 vCPUs (AMD EPYC).", "Together these used 18 vCPU-minutes."]}}